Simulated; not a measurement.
{"formula": "La5NiAg4", "space_group": "P4/mmm", "property": "relaxed structure and formation energy", "method": {"name": "r²SCAN", "program": "dft", "known_error": "On alloys and other crystals with few anions or none in our tests, it missed measured formation enthalpies by 0.05 eV per atom and volumes by 1.5% on average. Its competing phases and elements may have used any of our builds. Put on one zero, their energies agreed within 0.13 meV per atom in nine of ten, but about one magnetic run in fifty ended in another state."}, "notes": ["A learned potential took the relaxation's first steps, and DFT finished it. No distortion of lower symmetry was looked for, except any that an order of spins or orbitals brings, so the crystal may be unstable against one.", "The hull is built from a list of measured and predicted phases of these elements, in the same method. Most of those were relaxed by a learned potential and then loosely by DFT, which in a few left the potential's cell as it was.", "In our tests the cohesive energies of 22 transition metals missed by 0.4 eV per atom on average, and a compound carries its elements' errors in proportion.", "The states at the Fermi level are averaged over about 0.1 eV.", "A label such as La1 counts that element's sites, in the structure's order.", "The formation energy is relative to double hcp La, ferromagnetic fcc Ni and fcc Ag.", "Our list of phases has no other structure of this formula, so none was compared."], "values": {"formation_energy_eV_per_atom": -0.236, "energy_above_hull_meV_per_atom": 33, "cohesive_energy_eV_per_atom": 3.81, "band_gap_eV": 0.0, "states_at_fermi_level_per_eV_per_atom": 0.87, "unenhanced_sommerfeld_coefficient_mJ_per_K2_per_mol_of_atoms": 2.06, "density_g_per_cm3": 7.42, "volume_Å3_per_atom": 26.5, "magnetic_order": "none", "dimensions_of_bonding": 3, "is_polar": false, "nearest_neighbours_Å": {"La–Ni": 3.1, "La–Ag": 3.28}, "neighbours": {"La1": "8 Ag at 3.29 Å and 6 La (4 at 3.71 and 2 at 3.96 Å)", "La2": "8 Ag (4 at 3.28 and 4 at 3.29 Å) and 6 La (4 at 3.71, 1 at 3.96 and 1 at 4.02 Å)", "La3": "4 Ni at 3.10 Å, 6 La (1 at 3.28, 4 at 3.71 and 1 at 4.02 Å) and 4 Ag at 3.33 Å", "Ni": "8 La at 3.10 Å [cube]", "Ag1": "8 La at 3.29 Å and 4 Ag at 3.71 Å", "Ag2": "8 La (4 at 3.28 and 4 at 3.33 Å), 1 Ni at 3.70 Å and 4 Ag at 3.71 Å"}, "shortest_distances_of_other_pairs_Å": {"Ni–Ni": 3.71}, "lowest_mixture_of_other_formulas": [{"formula": "LaAg", "space_group": "Pnma", "share_of_atoms": 0.6, "formation_energy_eV_per_atom": -0.268, "structure_is_by_analogy": true}, {"formula": "La4Ni2Ag3", "space_group": "P2/m", "share_of_atoms": 0.281, "formation_energy_eV_per_atom": -0.289, "structure_is_by_analogy": true}, {"formula": "La12Ni6Ag", "space_group": "Im-3", "share_of_atoms": 0.119, "formation_energy_eV_per_atom": -0.23, "structure_is_from": "Alexandria"}], "energy_above_that_mixture_meV_per_atom": 33}, "structure": {"cell": {"a": 3.711, "c": 19.245}, "sites": [["La", "1a", 0, 0, 0], ["La", "2g", 0, 0, 0.206], ["La", "2g", 0, 0, 0.4147], ["Ni", "1d", 0.5, 0.5, 0.5], ["Ag", "2h", 0.5, 0.5, 0.103], ["Ag", "2h", 0.5, 0.5, 0.3079]], "relaxed_in": "r²SCAN", "before_relaxation": {"source": "a calculated one from the Alexandria database", "space_group": "P4/mmm", "cell": {"a": 3.725, "c": 19.352}, "sites": [["La", "1a", 0, 0, 0], ["La", "2g", 0, 0, 0.2065], ["La", "2g", 0, 0, 0.4147], ["Ni", "1d", 0.5, 0.5, 0.5], ["Ag", "2h", 0.5, 0.5, 0.1032], ["Ag", "2h", 0.5, 0.5, 0.308]]}}, "notes_on_the_results": {"notes": ["No lower state came from starting with parallel or opposed spins."]}, "run_times": {"relaxation_and_ground_state": ["The learned potential PET-OMat, first guess at the structure, which DFT may not use (10 atoms): 9 s on 4 vCPUs (AMD EPYC).", "r²SCAN single point, 9 runs (10 atoms): from 17 s (128 k-points, light settings) to 45 s (128 k-points, spin-polarised, light settings) on 4 vCPUs (Intel Xeon), summing to 4.4 min.", "r²SCAN single point, 3 runs (20 atoms, spin-polarised, light settings): from 19 s (98 k-points) to 44 s (81 k-points) on 16 vCPUs (AMD EPYC), summing to 90 s.", "r²SCAN relaxation, 2 runs (10 atoms): 12 s (144 k-points, 5 steps) and 15 s (507 k-points, 4 steps) on 16 vCPUs (AMD EPYC).", "r²SCAN single point with band energies (10 atoms, 162 k-points, bands at 100 k-points): 11 s on 16 vCPUs (AMD EPYC).", "Together these used 52 vCPU-minutes."]}}